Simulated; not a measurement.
{"formula": "C8H8Br2F2", "space_group": "P2_1/c", "property": "band gap under pressure", "method": {"name": "r²SCAN+rVV10, from cells of slightly less and more volume with the shape and atoms relaxed, at 0 K", "program": "dft", "known_error": "In our tests of r²SCAN on nine mostly stiff crystals without moments, the gap's dE/d ln V was on average 1.0 eV from the measured one and its dE/dP 7 meV per GPa, though a soft crystal's error per GPa can be many times that."}, "notes": ["Its molecules, chains or layers are only weakly bound to one another, so the modulus, and any slope per GPa, is rough.", "The remaining notes are on the crystal's structure and ground state.", "In a crystal of molecules, the gap in r²SCAN+rVV10 was typically 35 to 45% narrower than by G₀W₀ in our tests."], "values": {"gap_slope_with_pressure_meV_per_GPa": 117, "gap_slope_with_log_volume_eV": -1.26, "least_direct_gap_slope_with_log_volume_eV": -1.29, "hydrostatic_bulk_modulus_GPa": 10.8}, "structure": {"cell": {"a": 6.103, "b": 6.289, "c": 11.881, "beta": 109.32}, "sites": [["C", "4e", 0.0881, 0.0297, 0.3977], ["C", "4e", 0.1032, 0.1343, 0.608], ["C", "4e", 0.1542, 0.5603, 0.1815], ["C", "4e", 0.1947, 0.1687, 0.5058], ["H", "4e", 0.0983, 0.2241, 0.159], ["H", "4e", 0.1673, 0.1648, 0.9785], ["H", "4e", 0.2045, 0.5167, 0.8499], ["H", "4e", 0.3828, 0.1435, 0.538], ["Br", "4e", 0.3481, 0.7184, 0.6534], ["F", "4e", 0.1996, 0.5376, 0.302]], "relaxed_in": "r²SCAN+rVV10", "starting_structure": "a measured one from the Crystallography Open Database"}, "ground_state": {"method": "r²SCAN+rVV10", "program": "dft", "energy_above_hull_meV_per_atom": 263, "band_gap_eV": 5.04, "magnetic_order": "none"}, "notes_on_the_results": {"notes": ["With 2% less and more volume (steps of 0.02 in ln V), and the shape and atoms relaxed, the pressure changes by +0.23 and −0.20 GPa, which is a bulk modulus of 10.8 GPa. Each 1% of volume changes a by 0.26%, b by −0.06% and c by 0.77%, and the angles too.", "The r²SCAN+rVV10 gap changes by +25 meV when squeezed and by −25 meV when stretched, so dE/d ln V is −1.26 eV and dE/dP is 117.0 meV per GPa.", "The least direct gap changes by +26 meV when squeezed and by −25 meV when stretched, so its dE/d ln V is −1.29 eV and its dE/dP is 120.2 meV per GPa.", "The remaining notes are on the crystal's structure and ground state.", "Its volume ends 7% smaller than in the measured structure from which it began. The calculation leaves out thermal and zero-point expansion."]}, "run_times": {"this_property": ["r²SCAN+rVV10 relaxation in a fixed cell, 9 runs (40 atoms, 90 k-points): from 20 s (2 steps) to 83 s (8 steps) on 16 vCPUs (Intel Xeon), summing to 6.0 min.", "r²SCAN+rVV10 single point with band energies, 3 runs (40 atoms, 24 k-points): from 12 s (bands at 36 k-points) to 30 s (bands at 37 k-points) on 16 vCPUs (Intel Xeon), summing to 59 s.", "Together these used 1.9 vCPU-hours."]}}